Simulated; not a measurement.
{"formula": "AgIn5Te8", "space_group": "F-43m", "property": "optical response and colour of a metal", "method": {"name": "r²SCAN+rVV10", "program": "dft", "known_error": "In our tests on 21 metals, its reflectance near 633 nm missed the measured one by 4 percentage points in the median, but by 19 to 28 in copper, TiN and AuAl₂, and in an earlier test by 38 in VN."}, "notes": ["The spectrum is that of independent particles, without local fields or spin–orbit coupling. The free electrons' damping isn't calculated, but taken as 0.1 eV. The transitions between bands are smeared by 0.1 eV, and their lifetimes, which would smooth peaks and dips, are left out.", "A reflectance is a flat surface's at normal incidence, and the colour is that of its mirror reflection in daylight. They and ε are means over polarisations. The film is free-standing and has that mean ε, and the sunlight is AM1.5G. The sphere is far smaller than the wavelength, and a value for a range is a mean over photon energy.", "The remaining notes are on the crystal's structure and ground state.", "r²SCAN+rVV10 puts Cu's and Ag's filled d levels too high, so such a compound's gap is typically 0.6 to 1.1 eV too narrow, and can close."], "caution": "Some of these results are doubtful; see the notes after them.", "values": {"unscreened_plasma_energy_of_free_electrons_eV": null, "lowest_plasmon_eV": null, "interband_onset_eV": null, "reflectance_percent": {"450 nm": 41, "550 nm": 36, "633 nm": 35, "650 nm": 34}, "permittivity_at_633_nm": {"ε1": 13, "ε2": 5.4}, "interband_ε2": {"0.5 eV": 2.1, "0.75 eV": 1.9, "1 eV": 3.1, "1.25 eV": 4.0, "1.5 eV": 4.3, "2 eV": 5.5, "3 eV": 14, "5 eV": 12}, "colour_CIELAB": {"L*": 67, "a*": 1, "b*": -5, "C*": 5}, "sunlight_absorbed_by_an_opaque_piece_percent": 65, "daylight_through_a_10_nm_film_percent": 43, "absorption_of_a_small_sphere_in_water_um2_per_um3": {"400 to 700 nm": 6.2, "700 to 1350 nm": 2.1}, "mean_interband_ε2_from_800_to_2500_nm": 3.1}, "structure": {"cell": {"a": 12.227}, "sites": [["Ag", "4a", 0, 0, 0], ["In", "4c", 0.25, 0.25, 0.25], ["In", "16e", 0.6319, 0.6319, 0.6319], ["Te", "16e", 0.3843, 0.3843, 0.3843], ["Te", "16e", 0.87, 0.87, 0.87]], "relaxed_in": "r²SCAN+rVV10", "starting_structure": "a calculated one from the Alexandria database"}, "ground_state": {"method": "r²SCAN+rVV10", "program": "dft", "energy_above_hull_meV_per_atom": 62, "magnetic_order": "none"}, "notes_on_the_results": {"notes": ["In this method it is a semimetal, whose few free carriers depend on how the Fermi level is smeared. Their plasma energy comes out about 0.5 eV, which is too rough to count as a value, and the plasmon gets none either.", "Up to 8 eV, the mean ε₂ of the transitions between bands has local peaks of 16 at 3.2 eV and 15 at 4.3 eV. It is already over 1 at 0.3 eV, the lowest energy that is looked at, so no onset is given.", "Between 0.5 and 5 eV, a small sphere of it in water absorbs with its most prominent peak at 3.54 eV, where its cross-section for each volume is 23 μm² per μm³ and ε is 4.2 + 11i. By 5 eV that cross-section has risen further, to 44. The sphere's plasmon needs ε₁ near −3.5 and a small ε₂.", "The remaining notes are on the crystal's structure and ground state.", "The crystal lies 62 meV per atom above another structure of this formula, one from the Materials Project in space group C2.", "Another structure of this formula, one from the Materials Project in space group P-42m, lies 58 meV per atom below the crystal.", "Spin–orbit coupling takes the ground state's density of states at the Fermi level from 0.04 to 0.00 per eV per atom."]}, "run_times": {"this_property": ["r²SCAN+rVV10 single point with independent-particle optics (14 atoms, 5×5×5 k-mesh, 229 bands, k·p interpolation between the k-points): 87 s on 4 vCPUs (Intel Xeon)."]}}